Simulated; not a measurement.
{"formula": "Co2TiAl", "space_group": "Fm-3m", "property": "an error bar on a formation energy", "method": {"name": "BEEF-vdW's ensemble, starting from the crystal as relaxed in r²SCAN", "program": "VASP 6.6.1", "settings": {"compare": "elements"}, "run_in": "BEEF-vdW", "as_run": ["Energies in BEEF-vdW, by VASP. Each spread is one standard deviation over its ensemble of functionals, with the structures and densities held.", "The crystal was relaxed again in BEEF-vdW, from its ground state's magnetic order, and its volume grew by 1.5%."], "by_quantity": ["formation energy: BEEF-vdW, with its ensemble's spread"], "in_general": "The crystal, its elements and competing phases are relaxed in BEEF-vdW, which has an ensemble of variants (Wellendorff et al., 2012). All variants are GGAs with the same dispersion, so their spread misses shared errors. Of our 124 nonmagnetic compounds, 65% had a measured enthalpy within one spread. BEEF-vdW's formation enthalpies averaged 0.18 eV per atom too shallow for insulators, 0.12 for carbides, nitrides and borides, and about right for intermetallics. VASP gives the energies, their parts, forces and stresses, and ASE makes the ensemble's members from the parts. Our own scripts step the structures to their minima, take differences between phases, and work out the members' spread and shares."}, "notes": ["Energies in BEEF-vdW, by VASP. Each spread is one standard deviation over its ensemble of functionals, with the structures and densities held.", "It wasn't set against any competing phase.", "All the ensemble's functionals are GGAs, so its spread leaves out what a U or exact exchange would do to d or f electrons with moments. Our 124 test compounds had no moments."], "structure": {"cell": {"a": 5.82}, "sites": [["Co", "8c", 0.25, 0.25, 0.25], ["Ti", "4a", 0, 0, 0], ["Al", "4b", 0.5, 0.5, 0.5]], "relaxed_in": "r²SCAN", "starting_structure": "a calculated one from the Materials Project"}, "values": {"formation_energy_in_BEEF-vdW_in_eV_per_atom": -0.599, "spread_of_the_formation_energy_over_BEEF-vdW's_ensemble_in_eV_per_atom": 0.047}, "notes_on_the_results": {"notes": ["The crystal was relaxed again in BEEF-vdW, from its ground state's magnetic order, and its volume grew by 1.5%.", "Formation energy: −0.599 eV per atom, with a spread of 0.047, from ferromagnetic hcp Co (space group P6_3/mmc), hcp Ti (space group P6_3/mmc) and fcc Al (space group Fm-3m)."], "on_the_method": {"uncertainty_of_the_calculation": {"formation energy": "0.05 eV per atom"}}}, "run_times": {"this_calculation": ["VASP, BEEF-vdW single point, 2 runs (8 atoms, spin-polarised): 58 s (54 k-points, light settings) and 2.3 min (490 k-points) on 16 vCPUs.", "The learned potential PET-OMat, finite-difference Hessian to precondition DFT's relaxation, 2 runs (8 atoms): 9 to 10 s each on 4 vCPUs (Intel Xeon).", "VASP, BEEF-vdW relaxation, 2 runs (8 atoms, spin-polarised, 3 steps): 3.3 min (192 k-points) and 10 min (490 k-points) on 16 vCPUs.", "VASP, BEEF-vdW single point with its error ensemble, 4 runs: from 16 s (1 atom, 19×19×19 k-mesh) to 2.5 min (8 atoms, 490 k-points, spin-polarised) on 16 vCPUs (AMD EPYC), summing to 4.3 min.", "Together these used 5.7 vCPU-hours."]}}